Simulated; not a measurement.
{"property": "XPS core-level shifts at a defect", "host": "zinc-blende GaP", "formula": "GaP", "space_group": "F-43m", "defect": "O on a site of P next to O on a site of P", "symbol": "O_P–O_P(-2)", "charge": -2, "series": ["Core-level shifts of O in zinc-blende GaP", "Core-level shifts of the host's atoms around a guest on a site of P next to O on a site of P in zinc-blende GaP"], "method": "Every value is calculated by DFT, and not measured, in the plane-wave PAW program VASP 6.6.1. The cell has 216 sites, on a lattice from r²SCAN in our DFT code, with one mean-value k-point, a cutoff of 410 eV, a finer grid for the density than usual and the PAW files Ga_GW, O and P_GW. The Ga that gets a hole has Ga_d_GW instead, whose d shell is in the valence, both with the hole and without, but not in the relaxation or the table of atoms. The start is the lowest state of this charge in an earlier search of many sites, shapes and spins, in r²SCAN and HSE06. Its relaxation is in the meta-GGA r²SCAN, as a closed shell. That state's bonds, charges and core levels are used to choose at most three atoms, within 5.5 Å of the defect. On that structure, r²SCAN, the screened hybrid HSE06 and the GGA PBEsol give each one's binding energy as the difference of two total energies (ΔSCF), without and with a whole core hole. Its electron leaves the cell, the valence electrons relax, and the atoms and the other core electrons are held. The hole has no spin, and there is no spin–orbit coupling. Such an energy holds a constant of the PAW file, so only its shift is given, from a reference in the same supercell. Our own code aligns each cell with the perfect one by its far atoms' core levels, and takes out the potential of a charged defect's images, as Kumagai and Oba's point charges (Phys. Rev. B 89, 195205) in the crystal's calculated static permittivity. Bader charges are from critic2, with the smooth valence density summed in the whole density's basins, so they can differ from all-electron ones. The warm-ups start from neutral atoms' density, which in a charged cell draws a harmless warning from VASP's mixer (BRMIX).", "definitions": "A positive shift is to a higher binding energy. It's that between two peaks of one sample, with one Fermi level, in the limit of few defects. A defect that moves the Fermi level also moves all the peaks together, which isn't counted. A charged defect's own potential is counted, with no screening by free carriers or by a nearby defect of the other sign. The initial-state part is from the Kohn–Sham core level in the ground state, and the screening part is the rest, which is negative where the electrons screen the hole better than at the reference. The final state is the one that an SCF with a closed shell reached, and there are no satellites, widths or intensities. Few atoms lie beside a dilute defect, so a shift doesn't show that its peak could be seen. A small v is a vacancy.", "lab_check": "This method missed its lab check, whose mark was a mean miss of 25%. On 36 shifts of a host's atom with one or two known bonds changed, r²SCAN's mean miss was 0.63 eV, or 56% of the measured shifts' mean size (59% in HSE06 and 52% in PBEsol). Of the 34 that were measured at 0.3 eV or more, it gave 33 the right sign and 1 almost no shift, but it gave the smaller shift of Si–H in silicon the wrong sign. All are lines of O, C, Si, Ge or As, so no metal's line was checked, and none was measured at a lone defect in a bulk crystal. They are of the same bond at a surface, at an interface or in a film, where its strain, screening and charge differ. Our shift was too large in 13 of the 14 where our defect was charged (mostly O–H), and too small in 15 of the 22 where it was neutral. On 6 shifts between two forms of a guest, mostly in heavily doped or implanted samples, r²SCAN's mean miss was 2.55 eV (89%), with every sign right. Most of that miss is from two shifts in SiO₂ between forms of opposite charge, which it made about 2.5 times too large.", "known_error": "In our tests in r²SCAN, a cell about twice as large moved 35 shifts at 16 charged defects by a mean 0.02 eV (1.5% of their mean size) and at most 0.08, and 12 shifts at 6 neutral ones by a mean 0.04 eV (6%) and at most 0.15, at a deep defect in silicon. A cutoff of 600 eV with harder PAW files for the light elements moved 20 shifts by a mean 0.01 eV (0.7%). Like atoms' core levels in the perfect cells differ by up to 0.04 eV, and mostly by under 0.01, so a shift of under 0.1 eV means little. Searching 61 defects again, with three times the random moves, found a lower state at 7 of their 183 stable charges (4%).", "notes": ["With one k-point, atoms that should be alike beside a deep defect in silicon can differ in their places and shifts, and the most shifted of them is the one given. This host has shown the same error.", "r²SCAN gives the Ga with one O at GaAs's neutral interstitial O a 2p shift of −0.21 eV, but the 3d shifts measured at oxidised GaAs have the other sign, at +0.45 and +1.0 eV (Landgren 1984, 10.1116/1.582823). That isn't in the lab check's score, as the number of O on those Ga is unsure."], "lines": [{"line": "O 1s", "atom": "O1", "which": "the defect's own O", "neighbours_in_r²SCAN": "3 Ga at 1.94 to 1.99 Å", "Bader_charge_in_r²SCAN_e": -1.16, "against": "the line of O_P(+1) in the same crystal", "shift_eV": {"r²SCAN": -0.98, "HSE06": -1.01, "PBEsol": -0.93}, "agreement_between_methods": "The three methods agree on the sign. They span 0.08 eV, or 8% of their mean size.", "parts_in_r²SCAN_eV": {"initial_state": -1.24, "screening": 0.26}, "alignment_and_images_included_in_r²SCAN_eV": -0.64, "reference_sites_in_r²SCAN": [{"neighbours": "3 Ga at 2.02 to 2.03 Å", "Bader_charge_e": -1.18}]}, {"line": "O 1s", "atom": "O2", "which": "the defect's own O", "neighbours_in_r²SCAN": "3 Ga at 1.88 to 2.01 Å", "Bader_charge_in_r²SCAN_e": -1.17, "against": "the line of O_P(+1) in the same crystal", "shift_eV": {"r²SCAN": -2.08, "HSE06": -2.13, "PBEsol": -1.9}, "agreement_between_methods": "The three methods agree on the sign. They span 0.23 eV, or 11% of their mean size.", "parts_in_r²SCAN_eV": {"initial_state": -2.21, "screening": 0.13}, "alignment_and_images_included_in_r²SCAN_eV": -0.65, "reference_sites_in_r²SCAN": [{"neighbours": "3 Ga at 2.02 to 2.03 Å", "Bader_charge_e": -1.18}]}, {"line": "Ga 2p", "atom": "Ga7", "which": "the Ga whose bonds the defect changes most, or one of several such, which is on or near a site of its own, 2.0 Å from the nearest part of the defect", "neighbours_in_r²SCAN": "2 O at 1.97 to 1.99 Å and 2 P at 2.40 to 2.43 Å", "Bader_charge_in_r²SCAN_e": 1.24, "against": "the line of Ga in the perfect crystal", "shift_eV": {"r²SCAN": -0.37, "HSE06": -0.34, "PBEsol": -0.4}, "agreement_between_methods": "The three methods agree on the sign. They span 0.06 eV, or 16% of their mean size.", "parts_in_r²SCAN_eV": {"initial_state": -0.73, "screening": 0.36}, "alignment_and_images_included_in_r²SCAN_eV": -0.47, "reference_sites_in_r²SCAN": [{"neighbours": "4 P at 2.36 Å", "Bader_charge_e": 0.8}]}], "structure_in_r²SCAN": {"shape": "One O lies 0.59 Å from a 4-fold site of P, with 3 Ga at 1.94 to 1.99 Å. One O lies between the sites, with 3 Ga at 1.88 to 2.01 Å. A 4-fold site of P is empty, 4.38 Å from the O and 1.98 Å from the O. Those two atoms are 2.73 Å apart. Of the host's other atoms, these have drawn together: Ga–Ga from 3.86 to 2.70 Å and Ga–Ga from 3.86 to 2.58 Å.", "largest_force_eV_per_Å": 0.03, "triplet_above_the_closed_shell_at_this_structure_and_k_point_eV": 1.47, "references": {"O_P(+1)": "One O lies 0.39 Å from a 4-fold site of P, with 3 Ga at 2.02 to 2.03 Å."}, "primitive_cell_Å": ["2.7260 -2.7260 0.0000", "-2.7260 0.0000 -2.7260", "2.7260 2.7260 0.0000"], "supercell_matrix": [[-3, -6, -3], [-3, 0, 3], [-3, 0, -3]], "nearest_image_Å": 16.4}, "run_times": ["r²SCAN relaxation in VASP, with core levels and a triplet's single point, 2 runs (216 atoms): 1,834 to 2,571 s each on 16 vCPUs (AMD EPYC).", "r²SCAN relaxation of the perfect cell in VASP, with core levels (216 atoms): 505 s on 16 vCPUs (AMD EPYC).", "r²SCAN single point in VASP, and its Bader charges in critic2, 3 runs (216 atoms): 823 to 1,580 s each on 16 vCPUs (AMD EPYC, Intel Xeon).", "r²SCAN single points without a core hole and with each, in VASP, from a semilocal warm-up, 5 runs (216 atoms): 912 to 2,417 s each on 16 vCPUs (AMD EPYC, Intel Xeon).", "HSE06 single point without a core hole, in VASP, from a semilocal warm-up, 5 runs (216 atoms): 2,041 to 2,439 s each on 16 vCPUs (AMD EPYC, Intel Xeon).", "HSE06 single point with a core hole, in VASP, from a semilocal warm-up, 6 runs (216 atoms): 1,314 to 2,580 s each on 16 vCPUs (AMD EPYC, Intel Xeon).", "PBEsol single points without a core hole and with each, in VASP, from a semilocal warm-up, 5 runs (216 atoms): 366 to 911 s each on 16 vCPUs (AMD EPYC, Intel Xeon).", "PBEsol single point without a core hole, in VASP, from a semilocal warm-up (216 atoms): 176 s on 16 vCPUs (Intel Xeon)."]}